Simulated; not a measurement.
{"formula": "PuSbI6", "space_group": "C2", "property": "band gap", "method": {"name": "HSE06, without phonons or spin–orbit coupling", "program": "dft", "known_error": "We have no test on such magnets, and in our tests on four magnetic dioxides of actinides HSE06 missed the measured gap by 0.3 eV on average."}, "notes": ["The least direct gap is taken within one spin.", "HSE06's band edges were sought on its k-mesh, at points where the ground state's bands lie at or near their edges, and where its own levels pointed to a narrower gap. So a place that symmetry doesn't fix is usually taken from those bands, and is only rough.", "Spin–orbit coupling, which is left out, splits a partly filled f shell, and may change this gap markedly.", "Coordinates of k are in the reciprocal axes of the conventional cell.", "The remaining notes are on the crystal's structure and ground state.", "A partly filled 5f shell has several states in r²SCAN, and a calculation can end in one that is up to 0.1 eV per atom above the lowest, with another gap and another ranking of the magnetic orders.", "r²SCAN puts the filled 5f levels of plutonium too high and the empty ones too low, so the real gap may be much wider than r²SCAN's, as it was by 1.5 to 2 eV in our tests of three dioxides.", "r²SCAN+rVV10 can choose the wrong magnetic order, or give one to a crystal that really has none."], "caution": "The crystal's structure or ground state is in some doubt; see the notes after the results.", "values": {"band_gap_eV": 2.62, "gap_type": "indirect, but nearly direct", "valence_top_at": "near k = (0.34, 0.01, 0.06)", "conduction_bottom_at": "zone-boundary point k = (0.5, 0.5, −0.5)", "least_direct_gap_eV": 2.64, "least_direct_gap_at": "near k = (0.34, 0.01, 0.06)", "band_gap_with_spin_orbit_eV": null}, "structure": {"cell": {"a": 7.574, "b": 13.124, "c": 7.377, "beta": 109.85}, "sites": [["Pu", "2a", 0, 0, 0], ["Sb", "2a", 0, 0.6666, 0], ["I", "4c", 0.2446, 0.83, 0.257], ["I", "4c", 0.2436, 0.6671, 0.7486], ["I", "4c", 0.2468, 0.5037, 0.2524]], "relaxed_in": "r²SCAN+rVV10", "starting_structure": "a calculated one from the Open Quantum Materials Database"}, "ground_state": {"method": "r²SCAN+rVV10", "program": "dft", "energy_above_hull_meV_per_atom": 13, "band_gap_eV": 1.03, "band_gap_with_spin_orbit_eV": 0.89, "magnetic_order": "ferromagnetic", "kind_of_order_is_decided_in_this_method": false}, "notes_on_the_results": {"notes": ["Both edges belong to the majority spin.", "HSE06 with spin–orbit coupling isn't set up here for magnets. The change that the coupling makes in r²SCAN+rVV10 would leave a gap of 2.47 eV, but what it does to this partly filled shell there needn't hold in HSE06.", "The remaining notes are on the crystal's structure and ground state.", "The ground state's moments on plutonium are the spins alone, without the orbital moments that spin–orbit coupling brings. The real moments on plutonium, and their order, may be quite different, or they may vanish.", "The magnetic order is undecided, since the lowest states are too close to rank with confidence. The spins lie 7.4 Å or more apart and hardly couple, so they would be paramagnetic at all but the lowest temperatures."]}, "run_times": {"this_property": ["HSE06 single point with band energies, 2 runs (8 atoms, 3×3×3 k-mesh, bands at 10 k-points, spin-polarised): 12 min each on 16 vCPUs (Intel Xeon).", "PBEsol+U single point, 3 runs (8 atoms, 8 k-points, spin-polarised): 19 to 83 s each on 4 vCPUs (Intel Xeon), summing to 2.3 min.", "PBEsol+U search for the lowest filling of the orbitals (8 atoms, 8 k-points, spin-polarised, light settings): 3.3 min on 4 vCPUs (Intel Xeon).", "Together these used 6.6 vCPU-hours."]}}